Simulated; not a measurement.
{"series": "The ions of HfMeX3, in the gas", "what_changes": "the ligand X", "about": "These values are gathered from the members' own records, and the series may have further members that aren't given here. A pair of members is compared in the methods that have both. The methods disagree on it if two put it in opposite orders, each by more than any stated margin, and it's otherwise too close to tell if one is within that margin. Signs are counted likewise. A percentage is null where the mean size is within the margin. Agreement between methods doesn't show that they're right.", "quantities": [{"quantity": "the vertical ionisation energy, in eV", "methods_and_checks": ["Single points in PySCF, in a triple-zeta basis with diffuse functions (quadruple zeta for CCSD(T)), on ωB97X-D3(BJ) structures, with a shared spin–orbit shift and, unless the value is vertical, zero-point energy. A member may never have been made. The check that follows covers only the members that are marked as within it. On 24 measured vertical ionisation energies of transition metals' compounds (d⁰ and d¹⁰ halides and oxides, metallocenes and two carbonyls), ωB97M-V is off by a mean of 0.22 eV (2.3%), which passes the limit of 5% that was set beforehand, as do its trends."], "members": [{"member": "HfMeF3 (X = F)", "ωB97M-V": 11.02, "PBE0-D3(BJ)": 10.9, "r²SCAN-D4": 10.75, "B2GP-PLYP-D3(BJ)": 10.91, "CCSD(T)": 10.96}, {"member": "HfMeCl3 (X = Cl)", "ωB97M-V": 10.79, "PBE0-D3(BJ)": 10.6, "r²SCAN-D4": 10.44, "B2GP-PLYP-D3(BJ)": 10.66, "CCSD(T)": 10.72}], "agreement": {"margin": 0.05, "all methods": {"on_each_member's_sign": {"agree": 2, "disagree": 0}, "on_each_pair's_order": {"agree": 1, "disagree": 0}}, "PBE0-D3(BJ) against ωB97M-V": {"on_each_member's_sign": {"agree": 2, "disagree": 0}, "on_each_pair's_order": {"agree": 1, "disagree": 0}, "mean_difference": -0.155, "mean_absolute_difference_as_percent_of_the_mean_size": 1.4, "mean_absolute_difference_in_changes_between_members_as_percent_of_their_mean_size": 30.4}, "r²SCAN-D4 against ωB97M-V": {"on_each_member's_sign": {"agree": 2, "disagree": 0}, "on_each_pair's_order": {"agree": 1, "disagree": 0}, "mean_difference": -0.31, "mean_absolute_difference_as_percent_of_the_mean_size": 2.8, "mean_absolute_difference_in_changes_between_members_as_percent_of_their_mean_size": 34.8}, "B2GP-PLYP-D3(BJ) against ωB97M-V": {"on_each_member's_sign": {"agree": 2, "disagree": 0}, "on_each_pair's_order": {"agree": 1, "disagree": 0}, "mean_difference": -0.12, "mean_absolute_difference_as_percent_of_the_mean_size": 1.1, "mean_absolute_difference_in_changes_between_members_as_percent_of_their_mean_size": 8.7}, "CCSD(T) against ωB97M-V": {"on_each_member's_sign": {"agree": 2, "disagree": 0}, "on_each_pair's_order": {"agree": 1, "disagree": 0}, "mean_difference": -0.065, "mean_absolute_difference_as_percent_of_the_mean_size": 0.6, "mean_absolute_difference_in_changes_between_members_as_percent_of_their_mean_size": 4.3}}}, {"quantity": "the adiabatic ionisation energy, in eV", "methods_and_checks": ["Single points in PySCF, in a triple-zeta basis with diffuse functions (quadruple zeta for CCSD(T)), on ωB97X-D3(BJ) structures, with a shared spin–orbit shift and, unless the value is vertical, zero-point energy. A member may never have been made. Each ion has the lowest form that any start reached. Other isomers weren't searched for, and may lie lower. The check that follows covers only the members that are marked as within it. On 23 measured adiabatic ionisation energies of transition metals' compounds (small oxides, carbonyls, Cp compounds and three monofluorides), ωB97M-V is off by a mean of 0.22 eV (2.9%), which passes the limit of 5% that was set beforehand, as do its trends."], "members": [{"member": "HfMeF3 (X = F)", "ωB97M-V": 10.04, "PBE0-D3(BJ)": 9.93, "r²SCAN-D4": 9.82, "B2GP-PLYP-D3(BJ)": 9.95, "CCSD(T)": 10.0}, {"member": "HfMeCl3 (X = Cl)", "ωB97M-V": 9.82, "PBE0-D3(BJ)": 9.69, "r²SCAN-D4": 9.6, "B2GP-PLYP-D3(BJ)": 9.72, "CCSD(T)": 9.78}], "agreement": {"margin": 0.05, "all methods": {"on_each_member's_sign": {"agree": 2, "disagree": 0}, "on_each_pair's_order": {"agree": 1, "disagree": 0}}, "PBE0-D3(BJ) against ωB97M-V": {"on_each_member's_sign": {"agree": 2, "disagree": 0}, "on_each_pair's_order": {"agree": 1, "disagree": 0}, "mean_difference": -0.12, "mean_absolute_difference_as_percent_of_the_mean_size": 1.2, "mean_absolute_difference_in_changes_between_members_as_percent_of_their_mean_size": 9.1}, "r²SCAN-D4 against ωB97M-V": {"on_each_member's_sign": {"agree": 2, "disagree": 0}, "on_each_pair's_order": {"agree": 1, "disagree": 0}, "mean_difference": -0.22, "mean_absolute_difference_as_percent_of_the_mean_size": 2.2, "mean_absolute_difference_in_changes_between_members_as_percent_of_their_mean_size": 0.0}, "B2GP-PLYP-D3(BJ) against ωB97M-V": {"on_each_member's_sign": {"agree": 2, "disagree": 0}, "on_each_pair's_order": {"agree": 1, "disagree": 0}, "mean_difference": -0.095, "mean_absolute_difference_as_percent_of_the_mean_size": 1.0, "mean_absolute_difference_in_changes_between_members_as_percent_of_their_mean_size": 4.5}, "CCSD(T) against ωB97M-V": {"on_each_member's_sign": {"agree": 2, "disagree": 0}, "on_each_pair's_order": {"agree": 1, "disagree": 0}, "mean_difference": -0.04, "mean_absolute_difference_as_percent_of_the_mean_size": 0.4, "mean_absolute_difference_in_changes_between_members_as_percent_of_their_mean_size": 0.0}}}, {"quantity": "the adiabatic electron affinity, in eV", "methods_and_checks": ["Single points in PySCF, in a triple-zeta basis with diffuse functions (quadruple zeta for CCSD(T)), on ωB97X-D3(BJ) structures, with a shared spin–orbit shift and, unless the value is vertical, zero-point energy. A member may never have been made. Each ion has the lowest form that any start reached. Other isomers weren't searched for, and may lie lower. The check that follows covers only the members that are marked as within it. On 36 measured adiabatic electron affinities of transition metals' compounds (mostly oxides and carbonyls, with only two halides), ωB97M-V is off by a mean of 0.20 eV (9.8%), which passes the limit of 12% that was set beforehand, as do its trends."], "members": [{"member": "HfMeF3 (X = F)", "ωB97M-V": 0.07, "PBE0-D3(BJ)": 0.11, "r²SCAN-D4": 0.13, "B2GP-PLYP-D3(BJ)": 0.09, "CCSD(T)": 0.14}, {"member": "HfMeCl3 (X = Cl)", "ωB97M-V": 0.79, "PBE0-D3(BJ)": 0.75, "r²SCAN-D4": 0.76, "B2GP-PLYP-D3(BJ)": 0.71, "CCSD(T)": 0.78}], "agreement": {"margin": 0.05, "all methods": {"on_each_member's_sign": {"agree": 2, "disagree": 0}, "on_each_pair's_order": {"agree": 1, "disagree": 0}}, "PBE0-D3(BJ) against ωB97M-V": {"on_each_member's_sign": {"agree": 2, "disagree": 0}, "on_each_pair's_order": {"agree": 1, "disagree": 0}, "mean_difference": 0.0, "mean_absolute_difference_as_percent_of_the_mean_size": 9.3, "mean_absolute_difference_in_changes_between_members_as_percent_of_their_mean_size": 11.1}, "r²SCAN-D4 against ωB97M-V": {"on_each_member's_sign": {"agree": 2, "disagree": 0}, "on_each_pair's_order": {"agree": 1, "disagree": 0}, "mean_difference": 0.015, "mean_absolute_difference_as_percent_of_the_mean_size": 10.5, "mean_absolute_difference_in_changes_between_members_as_percent_of_their_mean_size": 12.5}, "B2GP-PLYP-D3(BJ) against ωB97M-V": {"on_each_member's_sign": {"agree": 2, "disagree": 0}, "on_each_pair's_order": {"agree": 1, "disagree": 0}, "mean_difference": -0.03, "mean_absolute_difference_as_percent_of_the_mean_size": 11.6, "mean_absolute_difference_in_changes_between_members_as_percent_of_their_mean_size": 13.9}, "CCSD(T) against ωB97M-V": {"on_each_member's_sign": {"agree": 2, "disagree": 0}, "on_each_pair's_order": {"agree": 1, "disagree": 0}, "mean_difference": 0.03, "mean_absolute_difference_as_percent_of_the_mean_size": 9.3, "mean_absolute_difference_in_changes_between_members_as_percent_of_their_mean_size": 11.1}}}, {"quantity": "the peak of the total cross section for ionisation by electrons, in Å²", "methods_and_checks": ["The binary-encounter-Bethe (BEB) model, on PySCF's Hartree–Fock orbitals with its threshold moved to DFT's ionisation energy, or on G₀W₀'s levels from ωB97X-D3(BJ). Both have core potentials beyond Ne. On 1 measured peak cross section of a transition metal's compound, BEB on Hartree–Fock's levels is off by 0.30 Å² (2.0%), but that is too few to judge."], "members": [{"member": "HfMeF3 (X = F)", "BEB on Hartree–Fock's levels": 8.84, "BEB on G₀W₀'s levels": 10.3}, {"member": "HfMeCl3 (X = Cl)", "BEB on Hartree–Fock's levels": 15.4, "BEB on G₀W₀'s levels": 17.4}], "agreement": {"BEB on G₀W₀'s levels against BEB on Hartree–Fock's levels": {"on_each_member's_sign": {"agree": 2, "disagree": 0}, "on_each_pair's_order": {"agree": 1, "disagree": 0}, "mean_difference": 1.73, "mean_absolute_difference_as_percent_of_the_mean_size": 14.3, "mean_absolute_difference_in_changes_between_members_as_percent_of_their_mean_size": 8.2}}}, {"quantity": "the mean static electronic polarisability, in Å³", "methods_and_checks": ["ωB97M-V without its VV10 term, in PySCF, with all electrons in x2c-TZVPPall and diffuse functions. The polarisability is the electronic part alone, from the dipole in small static fields. The check that follows covers only the members that are marked as within it. On 16 measured polarisabilities (of hydrides, halides, three metallocenes and OsO4), ωB97M-V is off by a mean of 0.31 Å³ (3.6%), which passes the limit of 6% that was set beforehand, as do its trends."], "members": [{"member": "HfMeF3 (X = F)", "ωB97M-V": 7.41}, {"member": "HfMeCl3 (X = Cl)", "ωB97M-V": 14.0}]}]}